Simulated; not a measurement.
{"formula": "Rb2NbBr5Cl", "space_group": "I4mm", "property": "a calculation that gave no result", "of": {"calculation": "magnetocrystalline anisotropy", "settings": {"functional": "r2SCAN", "self-consistent": false}}, "method": {"name": "magnetocrystalline anisotropy, for the crystal as relaxed in r²SCAN+rVV10", "program": "dft"}, "notes": ["The remaining notes are on the crystal's structure and ground state.", "Without a U, the gap in r²SCAN+rVV10 of a compound with moments on an open d shell can be several times too narrow.", "r²SCAN+rVV10 can choose the wrong magnetic order, or give one to a crystal that really has none."], "structure": {"cell": {"a": 7.609, "c": 9.794}, "sites": [["Rb", "4b", 0, 0.5, 0], ["Nb", "2a", 0, 0, 0.2476], ["Br", "2a", 0, 0, 0.506], ["Br", "8c", 0.2421, 0.2421, 0.2504], ["Cl", "2a", 0, 0, 0.0059]], "relaxed_in": "r²SCAN+rVV10", "starting_structure": "a calculated one from the Alexandria database"}, "ground_state": {"method": "r²SCAN+rVV10", "program": "dft", "energy_above_hull_meV_per_atom": 0, "magnetic_order": "antiferromagnetic"}, "notes_on_the_results": {"notes": ["The anisotropy is not settled, since the spins' response to spin–orbit coupling could not be solved in second variation. Self-consistent runs, which don't need that response, weren't made."]}, "run_times": {"this_calculation": ["r²SCAN single point with force-theorem magnetic anisotropy, stopped by an error (18 atoms, 32 k-points, spin-polarised): 2.9 min on 16 vCPUs (Intel Xeon).", "r²SCAN single point (18 atoms, 32 k-points, spin-polarised): 73 s on 4 vCPUs (Intel Xeon).", "pymatgen, Ewald sums of magnetic dipoles: 1 s on 4 vCPUs (AMD EPYC).", "Together these used 52 vCPU-minutes."]}}